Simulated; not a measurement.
{"formula": "Ag3AsSe4", "space_group": "I-42m", "property": "Raman spectrum", "method": {"name": "harmonic modes at Γ, from force constants by displacements in r²SCAN+rVV10", "program": "The DFT code, with our own scripts for the modes and their symmetries", "known_error": "In our tests on 8 metals, half of 23 measured Raman lines were met within 2.1%, but three were 13 to 15% off; none of those crystals had an imaginary mode at Γ."}, "notes": ["Only a few kinds of bond are examined in naming a mode's motion, so it may also stretch others.", "The lines' areas aren't calculated.", "A negative frequency is an imaginary one.", "The k-points can move a metal's low modes far: in our tests a denser mesh raised one by half in one metal, and made a large imaginary one real in another.", "The remaining notes are on the crystal's structure and ground state.", "r²SCAN+rVV10 puts Cu's and Ag's filled d levels too high, so such a compound's gap is typically 0.6 to 1.1 eV too narrow, and can close."], "caution": "Some of these results are doubtful; see the notes after them.", "values": {"lines_allowed_by_symmetry": 14, "strongest_line_cm-1": null, "strongest_line_percent_of_area": null, "strongest_line_efficiency_1e-9_per_cm_per_sr": null, "total_efficiency_1e-9_per_cm_per_sr": null, "lines": [{"frequency_cm-1": -24, "symmetry": "E", "kinetic_energy_and_motion": "Ag 68%, Se 31%"}, {"frequency_cm-1": 29, "symmetry": "B1", "kinetic_energy_and_motion": "Ag 76%, Se 24%"}, {"frequency_cm-1": 54, "symmetry": "E", "kinetic_energy_and_motion": "Ag 64%, Se 23%"}, {"frequency_cm-1": 57, "symmetry": "B2", "kinetic_energy_and_motion": "Ag 75%"}, {"frequency_cm-1": 109, "symmetry": "E", "kinetic_energy_and_motion": "Ag 68%, Se 23%"}, {"frequency_cm-1": 122, "symmetry": "B2", "kinetic_energy_and_motion": "Ag 64%, Se 25%"}, {"frequency_cm-1": 147, "symmetry": "B2", "kinetic_energy_and_motion": "Se 81%, Ag 16%"}, {"frequency_cm-1": 151, "symmetry": "A1", "kinetic_energy_and_motion": "Se 100%"}, {"frequency_cm-1": 155, "symmetry": "E", "kinetic_energy_and_motion": "Se 69%, Ag 30%"}, {"frequency_cm-1": 161, "symmetry": "E", "kinetic_energy_and_motion": "Se 71%, Ag 25%"}, {"frequency_cm-1": 188, "symmetry": "B1", "kinetic_energy_and_motion": "Se 76%, Ag 24%"}, {"frequency_cm-1": 191, "symmetry": "A1", "kinetic_energy_and_motion": "Se 100%"}, {"frequency_cm-1": 250, "symmetry": "E", "kinetic_energy_and_motion": "As 62%, Se 37%; stretches As–Se"}, {"frequency_cm-1": 257, "symmetry": "B2", "kinetic_energy_and_motion": "As 64%, Se 36%; stretches As–Se"}], "optical_modes_by_where_symmetry_allows_them": {"Raman": "2A1 + 2B1", "Raman and infrared": "4B2 + 6E", "neither Raman nor infrared": "A2"}}, "structure": {"cell": {"a": 5.969, "c": 11.518}, "sites": [["Ag", "2a", 0, 0, 0], ["Ag", "4d", 0, 0.5, 0.25], ["As", "2b", 0, 0, 0.5], ["Se", "8i", 0.2289, 0.2289, 0.3814]], "relaxed_in": "r²SCAN+rVV10", "starting_structure": "a guess, made by putting other elements into another crystal's structure, and relaxing or resizing it with learned potentials"}, "ground_state": {"method": "r²SCAN+rVV10", "program": "dft", "energy_above_hull_meV_per_atom": 58, "magnetic_order": "none"}, "notes_on_the_results": {"notes": ["In r²SCAN+rVV10 the crystal has no gap, so any laser would be in resonance.", "An imaginary frequency means that in r²SCAN+rVV10 the crystal would distort along that vibration. Moving the atoms along the vibration at 24i cm⁻¹ would lower the space group to Cm or C2, or further, depending on how its components are combined.", "Its harmonic spectrum, by frozen waves, has a mode of 24i cm⁻¹ at Γ, so the crystal may distort at 0 K, and all of this is for the undistorted structure.", "The remaining notes are on the crystal's structure and ground state.", "Another structure of this formula, one built by analogy with a form of Ag₃PSe₄, in space group Pmn2_1, lies 19 meV per atom below the crystal."]}, "run_times": {"this_property": ["r²SCAN+rVV10 finite-difference Γ-point phonons with their ground state (8 atoms, 432 k-points): 4.5 min on 16 vCPUs (AMD EPYC)."]}}